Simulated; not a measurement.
{"material": "amorphous SiO₂/largely crystalline HfO₂ with an oxide layer of 75% Y and 25% Ge", "family": "dipole layers between amorphous silica and largely crystalline hafnia", "design": {"dopant": "Y", "codopant": "Ge", "share": 25}, "added_cations_1e14_per_cm2": {"Ge": 1.81, "Y": 5.44}, "method": "Learned potentials made this structure. NEP89 quenched the two films, and PET-MAD relaxed them, and then, with every mass set to 25 u, melted the middle of the stack at 5000 K, held it at 3200 K for 4.5 ps, cooled it to 1400 K in 9 ps and then to 100 K, and relaxed it. r²SCAN at 500 eV (PAW, Γ point, dipole correction) then relaxed it for up to 12 steps, towards 0.12 eV/Å. Atoms tagged 0 stayed where the potentials put them, and those tagged 2 moved as one body. The undoped stacks' and crystalline oxides' values were calculated beforehand in the DFT code, with the same PAW files. A threshold shift is the vacuum step of a blank, which is the same stack with a layer of HfO₂, less this stack's.", "check_against_measurements": "This method missed its check: for six elements, differences between mean shifts were 0.32 V off, where 0.25 was allowed and predicting no change gives 0.44. That supports a large change's direction, and not its size. The other quantities are unchecked. No measured shift was compared for Ge. Measured with Y alone, in other stacks: −0.14 V for 0.1 nm of its oxide, and −0.22 V for 0.7 nm (Zheng et al., IEEE Transactions on Electron Devices, 2022).", "limits": "There is no silicon channel, gate metal or fixed charge, and the layer was put at the interface by hand. The potentials have no explicit long-range electrostatics. PET-MAD's energies favour large dipoles more than r²SCAN's do, so it probably exaggerates differences between layers. The slab's free faces can set its gap. The melt's height is fixed by an assumed volume for each oxide, which the added thickness mostly repeats.", "note": "This is one small glass. Its step scatters from glass to glass by 0.6 to 1.2 V, depending on the layer, so only the mean of many is a prediction. A state's shares are as the DFT code divides it among the atoms, and another division would give other shares.", "zero_of_the_shifts": "The blank only adds HfO₂ to HfO₂, which should shift nothing, yet its vacuum step lies 0.26 ± 0.05 V from that of the stack with no layer, for an unknown cause. So the zero of these shifts is unsure by about that much, and those from the blank were mostly more negative than the measured ones.", "threshold_shift_of_all_cells_V": {"mean": -0.322, "standard_error": 0.075, "cells": 128, "mean_from_the_stack_with_no_layer": -0.057}, "r2SCAN": {"vacuum_step_hafnia_less_silica_eV": -0.97, "slab_gap_eV": 4.225, "highest_filled_state_shares": {"O": 0.94, "Si": 0.0, "Hf": 0.04, "Y": 0.02, "Ge": 0.0}, "lowest_empty_state_shares": {"O": 0.44, "Si": 0.01, "Hf": 0.5, "Y": 0.02, "Ge": 0.03}, "threshold_shift_V": 0.004, "largest_force_left_eV_per_angstrom": 0.108, "dopants": {"Ge": {"effective_coordination_number": 3.97, "oxygen_bond_angstrom": 1.76, "share_of_its_oxygens_on_Si": 0.38, "share_of_its_oxygens_on_Hf": 0.5}, "Y": {"effective_coordination_number": 4.96, "oxygen_bond_angstrom": 2.264, "share_of_its_oxygens_on_Si": 0.67, "share_of_its_oxygens_on_Hf": 0.43}}, "Si_O_Si_bridges": 38, "oxygens_on_one_Si": 21, "O_O_bonds": 0}, "HSE06_on_that_structure": {"vacuum_step_hafnia_less_silica_eV": -1.054, "slab_gap_eV": 5.282}, "structure_from_the_learned_potentials": {"cell_angstrom": [10.5, 10.5, 29.0], "elements": "O Si Si Si O O O Si O O O O O O O Si O O Si Si O O Si O O Si O O Si O Si O Si O Si O O O Si O O O O O Si Si O O O Si O O O O Si O O Si O O O O O Si O Si O Si Si Si O O O O Hf O O O Hf Hf O Hf O Hf Hf O O Hf O O O O Hf O O O O Hf Hf O O O Hf O O Hf O O O O Hf O Hf Hf O O Hf Hf Hf O O O O O O O O O Hf O O Hf Hf Hf Hf O O O O Hf O O O O O Y Ge Y O Y O O O O O O Y O Y O O Ge Y O O", "tags": "000101011001010100111011011100010111100000010000100101010111101011000101121212111112222212121112122222221121222112121211212212111121221211222111111111111111111111111", "positions_angstrom": [[7.743, 0.365, 5.591], [9.655, 6.299, 8.21], [7.18, 1.645, 6.466], [7.756, 5.999, 10.482], [1.966, 5.513, 5.793], [2.344, 3.44, 9.644], [10.245, 7.582, 7.425], [3.004, 8.225, 9.828], [1.866, 1.215, 11.017], [6.762, 8.245, 5.397], [7.498, 1.3, 8.044], [8.386, 3.552, 16.966], [8.402, 5.485, 7.56], [7.501, 1.295, 12.267], [0.429, 5.288, 8.132], [6.731, 1.425, 13.878], [3.124, 0.401, 6.818], [3.268, 7.054, 7.556], [1.234, 7.46, 12.321], [1.999, 1.408, 12.598], [6.615, 7.197, 10.557], [9.973, 4.476, 5.84], [3.117, 5.722, 14.256], [1.327, 8.852, 13.134], [5.882, 6.712, 7.384], [9.222, 5.766, 13.302], [6.313, 9.394, 12.139], [7.454, 10.248, 10.085], [1.796, 0.036, 7.688], [5.55, 1.588, 6.267], [4.544, 6.226, 8.142], [4.151, 8.824, 10.939], [3.195, 3.532, 8.234], [9.065, 6.625, 9.695], [9.087, 2.073, 17.132], [7.694, 1.188, 17.129], [0.587, 1.42, 13.406], [1.057, 1.199, 8.582], [6.973, 10.341, 8.593], [4.412, 6.795, 5.258], [4.245, 4.676, 7.76], [9.366, 8.758, 5.406], [4.045, 2.17, 8.343], [2.406, 6.53, 13.041], [7.913, 9.271, 5.986], [8.308, 4.665, 6.162], [7.144, 5.593, 5.359], [2.264, 9.379, 8.733], [9.002, 7.967, 19.992], [2.872, 6.86, 5.978], [5.365, 10.351, 8.235], [4.1, 6.866, 9.616], [7.734, 9.245, 7.635], [1.755, 7.671, 10.766], [6.051, 6.814, 5.772], [10.309, 2.773, 10.4], [7.751, 3.126, 6.136], [7.654, 10.218, 11.688], [6.459, 0.865, 20.059], [3.599, 9.43, 15.555], [10.336, 6.758, 12.637], [1.903, 3.441, 7.222], [8.148, 5.618, 12.055], [0.908, 4.65, 6.699], [2.477, 2.984, 12.921], [5.591, 8.06, 11.497], [0.64, 10.018, 6.717], [0.274, 8.526, 6.225], [4.538, 0.976, 7.385], [1.226, 2.214, 9.875], [1.712, 7.989, 5.588], [9.032, 9.608, 12.138], [9.844, 4.258, 13.411], [2.313, 6.085, 21.921], [4.821, 2.311, 19.654], [10.286, 2.59, 21.715], [3.376, 2.504, 15.377], [2.314, 9.585, 21.924], [1.114, 2.643, 19.092], [3.373, 3.997, 17.098], [6.103, 8.18, 15.73], [10.377, 6.268, 19.655], [5.867, 6.768, 17.882], [3.779, 9.584, 23.322], [6.444, 0.841, 22.22], [7.559, 2.592, 21.922], [5.031, 6.09, 21.737], [6.444, 7.839, 22.22], [5.369, 4.502, 16.094], [5.074, 0.838, 23.694], [1.42, 3.336, 17.198], [7.89, 4.341, 23.738], [3.842, 0.715, 16.381], [3.889, 8.308, 19.06], [5.599, 4.323, 19.844], [7.556, 9.59, 21.925], [5.155, 9.92, 17.45], [3.779, 2.584, 23.322], [9.036, 2.589, 23.302], [10.328, 7.839, 23.669], [7.888, 0.842, 23.737], [10.285, 6.088, 21.714], [3.778, 6.084, 23.319], [5.031, 9.59, 21.738], [6.25, 7.725, 20.12], [5.504, 9.624, 19.495], [2.631, 7.834, 23.738], [4.941, 2.34, 17.565], [2.631, 4.334, 23.737], [5.075, 7.836, 23.695], [1.199, 0.834, 22.202], [3.52, 5.798, 17.977], [7.818, 7.169, 18.609], [1.199, 4.334, 22.2], [3.922, 0.438, 19.714], [2.631, 0.834, 23.742], [4.839, 6.149, 19.51], [9.036, 6.088, 23.302], [4.132, 7.91, 16.925], [8.562, 5.52, 19.308], [10.33, 4.336, 23.67], [1.255, 7.83, 20.08], [10.327, 0.839, 23.67], [5.075, 4.338, 23.696], [2.002, 8.225, 17.27], [5.032, 2.591, 21.739], [0.84, 4.433, 19.984], [5.166, 7.292, 12.845], [2.132, 9.647, 19.158], [9.754, 8.978, 15.794], [2.314, 2.583, 21.924], [6.6, 2.957, 16.336], [1.199, 7.835, 22.2], [9.035, 9.588, 23.302], [6.964, 9.914, 16.282], [7.558, 6.09, 21.923], [3.877, 6.85, 15.151], [9.775, 1.869, 18.583], [7.889, 7.839, 23.736], [6.444, 4.34, 22.22], [10.284, 9.589, 21.715], [3.124, 3.202, 19.08], [1.2, 0.79, 20.102], [2.385, 0.533, 17.624], [7.69, 0.093, 14.427], [9.932, 10.153, 14.002], [4.027, 2.969, 13.754], [8.602, 3.281, 11.5], [7.419, 4.492, 10.066], [0.703, 3.175, 14.878], [5.758, 1.033, 15.363], [2.219, 4.874, 15.276], [9.891, 6.987, 17.696], [7.336, 2.828, 14.462], [0.162, 9.642, 18.36], [7.51, 9.276, 18.235], [3.541, 8.914, 13.495], [9.984, 1.67, 15.854], [6.158, 6.256, 14.668], [8.328, 6.244, 14.527], [3.105, 0.494, 13.297], [0.237, 8.413, 17.096], [9.138, 10.144, 19.751], [4.32, 4.739, 13.656], [5.334, 2.067, 13.09]]}, "structure_after_r2SCAN": {"cell_angstrom": [10.5, 10.5, 29.0], "elements": "O Si Si Si O O O Si O O O O O O O Si O O Si Si O O Si O O Si O O Si O Si O Si O Si O O O Si O O O O O Si Si O O O Si O O O O Si O O Si O O O O O Si O Si O Si Si Si O O O O Hf O O O Hf Hf O Hf O Hf Hf O O Hf O O O O Hf O O O O Hf Hf O O O Hf O O Hf O O O O Hf O Hf Hf O O Hf Hf Hf O O O O O O O O O Hf O O Hf Hf Hf Hf O O O O Hf O O O O O Y Ge Y O Y O O O O O O Y O Y O O Ge Y O O", "tags": "000101011001010100111011011100010111100000010000100101010111101011000101121212111112222212121112122222221121222112121211212212111121221211222111111111111111111111111", "positions_angstrom": [[7.743, 0.365, 5.591], [9.655, 6.299, 8.21], [7.18, 1.645, 6.466], [7.854, 6.161, 10.558], [1.966, 5.513, 5.793], [2.342, 3.482, 9.626], [10.245, 7.582, 7.425], [3.112, 8.3, 9.786], [1.996, 1.289, 10.977], [6.762, 8.245, 5.397], [7.498, 1.3, 8.044], [8.727, 3.932, 16.77], [8.402, 5.485, 7.56], [7.679, 1.459, 12.093], [0.429, 5.288, 8.132], [7.003, 1.721, 13.705], [3.124, 0.401, 6.818], [3.268, 7.054, 7.556], [1.42, 7.73, 12.308], [2.29, 1.65, 12.508], [6.741, 7.377, 10.493], [9.973, 4.476, 5.84], [3.425, 6.052, 14.171], [1.564, 9.159, 13.051], [5.882, 6.712, 7.384], [9.448, 6.05, 13.321], [6.437, 9.584, 12.134], [7.519, 10.22, 10.048], [1.796, 0.036, 7.688], [5.55, 1.588, 6.267], [4.544, 6.226, 8.142], [4.308, 8.972, 10.8], [3.195, 3.532, 8.234], [9.153, 6.682, 9.699], [9.41, 2.456, 17.025], [8.011, 1.587, 16.977], [0.918, 1.699, 13.375], [1.057, 1.199, 8.582], [6.973, 10.341, 8.593], [4.412, 6.795, 5.258], [4.245, 4.676, 7.76], [9.366, 8.758, 5.406], [4.045, 2.17, 8.343], [2.612, 6.853, 13.032], [7.913, 9.271, 5.986], [8.308, 4.665, 6.162], [7.144, 5.593, 5.359], [2.264, 9.379, 8.733], [9.407, 8.371, 19.835], [2.872, 6.86, 5.978], [5.365, 10.351, 8.235], [4.161, 6.91, 9.601], [7.734, 9.245, 7.635], [1.882, 7.808, 10.748], [6.051, 6.814, 5.772], [10.356, 2.795, 10.44], [7.751, 3.126, 6.136], [7.802, 10.354, 11.628], [6.87, 1.29, 19.872], [3.97, 9.796, 15.423], [10.515, 7.078, 12.658], [1.903, 3.441, 7.222], [8.266, 5.952, 12.158], [0.908, 4.65, 6.699], [2.783, 3.232, 12.708], [5.733, 8.262, 11.41], [0.64, 10.018, 6.717], [0.274, 8.526, 6.225], [4.538, 0.976, 7.385], [1.246, 2.234, 9.862], [1.712, 7.989, 5.588], [9.191, 9.755, 12.051], [10.117, 4.566, 13.352], [2.747, 6.527, 21.736], [5.234, 2.727, 19.461], [10.72, 3.032, 21.53], [3.693, 2.86, 15.208], [2.748, 10.028, 21.739], [1.469, 3.059, 18.961], [3.728, 4.369, 16.954], [6.423, 8.571, 15.548], [10.785, 6.687, 19.477], [6.265, 7.16, 17.709], [4.213, 10.026, 23.136], [6.878, 1.283, 22.035], [7.993, 3.034, 21.737], [5.465, 6.532, 21.552], [6.878, 8.281, 22.035], [5.739, 4.876, 15.878], [5.508, 1.28, 23.509], [1.769, 3.705, 17.074], [8.324, 4.783, 23.553], [4.215, 1.091, 16.207], [4.286, 8.733, 18.875], [6.007, 4.743, 19.662], [7.99, 10.033, 21.74], [5.567, 10.346, 17.283], [4.213, 3.026, 23.137], [9.47, 3.032, 23.117], [10.762, 8.282, 23.484], [8.322, 1.284, 23.552], [10.719, 6.531, 21.53], [4.212, 6.526, 23.134], [5.465, 10.032, 21.553], [6.658, 8.147, 19.936], [5.908, 10.05, 19.319], [3.065, 8.276, 23.553], [5.324, 2.763, 17.368], [3.065, 4.777, 23.552], [5.509, 8.278, 23.51], [1.633, 1.277, 22.018], [3.914, 6.17, 17.837], [8.219, 7.567, 18.451], [1.633, 4.776, 22.015], [4.332, 0.858, 19.543], [3.065, 1.276, 23.558], [5.244, 6.556, 19.341], [9.47, 6.53, 23.117], [4.508, 8.294, 16.779], [8.978, 5.921, 19.139], [10.764, 4.778, 23.485], [1.666, 8.269, 19.902], [10.761, 1.281, 23.485], [5.509, 4.78, 23.511], [2.36, 8.616, 17.092], [5.466, 3.033, 21.554], [1.273, 4.876, 19.817], [5.318, 7.498, 12.751], [2.529, 10.062, 18.995], [10.026, 9.382, 15.68], [2.748, 3.025, 21.739], [6.971, 3.335, 16.085], [1.633, 8.278, 22.015], [9.469, 10.031, 23.117], [7.355, 10.264, 16.135], [7.992, 6.532, 21.738], [4.187, 7.187, 15.054], [10.096, 2.297, 18.482], [8.323, 8.281, 23.552], [6.878, 4.782, 22.036], [10.718, 10.031, 21.53], [3.503, 3.568, 18.922], [1.606, 1.21, 19.926], [2.782, 0.92, 17.457], [8.012, 0.428, 14.274], [10.208, 10.434, 13.821], [4.311, 3.307, 13.569], [8.771, 3.492, 11.652], [7.521, 4.633, 10.248], [1.028, 3.486, 14.798], [6.11, 1.414, 15.186], [2.544, 5.202, 15.195], [10.286, 7.4, 17.529], [7.712, 3.134, 14.169], [0.554, 10.079, 18.181], [7.921, 9.666, 18.068], [3.797, 9.182, 13.414], [10.333, 2.019, 15.785], [6.472, 6.615, 14.528], [8.636, 6.512, 14.606], [3.436, 0.765, 13.176], [0.601, 8.839, 16.932], [9.537, 10.547, 19.591], [4.573, 5.068, 13.501], [5.629, 2.416, 12.924]]}, "run_times": ["melt and quench of 2 cells with the learned potential PET-MAD, 64 runs (165 atoms): 2,286 to 6,324 s each on 4 vCPUs (AMD EPYC, Intel Xeon).", "r²SCAN relaxation, 128 runs (165 atoms): 93 to 1,275 s each on 16 vCPUs (AMD EPYC, Intel Xeon).", "HSE06 single point, 4 runs (165 atoms): 415 to 929 s each on 16 vCPUs (AMD EPYC, Intel Xeon)."]}